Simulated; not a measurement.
{"formula": "Pr4O4Se3", "space_group": "Amm2", "property": "Bader charges", "method": {"name": "r²SCAN, with Bader's analysis of the density", "program": "our DFT code", "known_error": "In our tests on ten compounds of lanthanides with 4f in the core, our DFT code's charge on the lanthanide was 0.03 to 0.08 e higher than VASP's, and no other element's differed by more."}, "notes": ["Sites are numbered by element in the order of the structure's list, and are given only where an element's atoms differ by 0.05 e or more.", "A Bader charge is not an oxidation state: in a salt it's usually smaller, and in an alloy it also counts how the atoms share the space.", "Our own script averages the atoms' charges, and gives any maximum of the density on a bond between two like atoms of a non-metal or metalloid to those atoms.", "The remaining notes are on the crystal's structure and ground state.", "Pr is calculated as trivalent, with its 4f electrons held in the core, so their moment and levels are left out. Its PAW file is pslibrary's, regenerated with an added f projector that was set by agreement with VASP.", "Pr's filled 4f level can really lie above the anions' bands, and narrow the gap greatly.", "The gap in r²SCAN is typically 20 to 30% too narrow, by our tests."], "structure": {"cell": {"a": 8.551, "b": 4.058, "c": 13.087}, "sites": [["Pr", "2a", 0, 0, 0], ["Pr", "2b", 0.5, 0, 0.0171], ["Pr", "4c", 0.2366, 0, 0.6838], ["O", "2a", 0, 0, 0.5878], ["O", "2b", 0.5, 0, 0.6154], ["O", "4c", 0.2438, 0, 0.0878], ["Se", "2a", 0, 0, 0.3116], ["Se", "4c", 0.3549, 0, 0.3556]], "relaxed_in": "r²SCAN", "starting_structure": "a measured one from the Crystallography Open Database"}, "values": {"mean_charges_e": {"Pr": 2.11, "O": -1.4, "Se": -0.94}, "charges_of_unlike_sites_e": {"Se1": -1.23, "Se2": -0.8}, "mean_basin_volumes_Å3": {"Pr": 18.6, "O": 14.7, "Se": 31.3}}, "ground_state": {"method": "r²SCAN", "program": "our DFT code", "energy_above_hull_meV_per_atom": 0, "magnetic_order_without_4f_moments": "none"}, "run_times": {"this_property": ["Our DFT code, r²SCAN single point with Bader charges (11 atoms, 162 k-points): 32 s on 4 vCPUs (AMD EPYC)."]}}